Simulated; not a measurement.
{"formula": "CdS", "space_group": "P6_3mc", "property": "a dopant's or impurity's charge states, levels and formation energy", "of": {"defect": "Co on Cd's site"}, "series": ["Guests on Cd's site in CdS (P6_3mc)", "Co on Cd's site in different crystals"], "results": {"r²SCAN+rVV10": {"method": {"name": "r²SCAN+rVV10 supercell at one k-point, searched from several starting structures in PBEsol, corrected for its size, and set against HSE06's band edges, with the energies of the states that are stable or nearly so from a larger supercell of 96 atoms", "program": "VASP 6.6.1 for the supercells and the alignment of the band edges, and our DFT code for the host's permittivities, gap in HSE06 and competing phases, with our own scripts for the search, the relaxations and the size correction", "known_error": "As it's run here, against 45 measured levels of 3d metals on a site (19 in Si or Ge), this method was 0.21 eV off on average, or 17% of the gap (101% at worst), and mostly too high, where guessing mid-gap is 24% off. Any that it didn't find in the gap (8) count as at its edge. That missed our pass mark, since it often mistook the change from one guest to another. As it's run here, 30 levels of 3d metals were 0.19 eV from measured ones on average, or 22% of their mean depth, and mostly too high. Any that it didn't find in the gap (1) count as at its edge. The tests of the method as it's run here weren't blind: the calculation, and our rules for which values count, were refined after results on those cases had been seen, though nothing was fitted to them. With earlier builds and no larger supercell, a blind test passed our mark on 28 levels of Ti to Cu, nearly all in tetrahedral semiconductors, whose depths were 0.18 eV from measured ones on average (21% of the mean depth), though both in gaps of over 3.5 eV were 0.8 eV too high. Formation energies were checked only for 8 interstitial 3d metals in Si, and were 0.43 eV (16%) from measured ones on average, and mostly too low.", "formation_energies": "They are VASP's, all raised by 0.04 eV, which is our DFT code's difference from it on single points at a charge of 0, each with its own elements. That is because VASP's PAW files here are lighter."}, "values": {"host_band_gap_in_HSE06_eV": 2.23, "stable_charges": [1, 0], "transition_levels": [{"charges": "+1/0", "above_valence_band_eV": 0.22, "below_conduction_band_eV": 2.01}], "formation_energy_with_fermi_level_at_valence_band_top_eV": {"+1": 0.04, "0": 0.26, "-1": 2.84}, "formation_energy_with_fermi_level_in_mid_gap_eV": 0.26, "growth_for_these_energies": {"favours_the_defect": "most", "chemical_potentials_from_elements_at_0_K_eV": {"Co": 0.0, "Cd": -0.55}, "in_equilibrium_with": ["solid CoS from our own calculations"]}, "unpaired_electrons": {"+1": 4, "0": 3}}, "bader_charges": {"method": "Bader's partition of r²SCAN+rVV10's density in our DFT code, on VASP's structures and spins, in units of e. They are usually much smaller than formal charges.", "by_the_cell's_charge": {"+1": {"guest": 1.08, "atom_that_it_replaces": 0.94, "nearest_neighbours": [{"element": "S", "count": 4, "mean_charge": -0.88, "in_the_perfect_crystal": -0.94}]}, "0": {"guest": 0.98, "atom_that_it_replaces": 0.94, "nearest_neighbours": [{"element": "S", "count": 4, "mean_charge": -0.94, "in_the_perfect_crystal": -0.94}]}}}, "second_code": {"method": "Our DFT code repeated the stable states in r²SCAN+rVV10 as single points on VASP's structures and spins, with its own PAW files and its own energies of the elements. It then searched each for a lower electronic state, with the spin free and the atoms held. The structures, the band edges, any change in a larger supercell and any hydrogen-like estimate are taken from the first calculation, so those aren't checked.", "levels_above_valence_band": {"(+1/0)": {"VASP_eV": 0.22, "dft_eV": 0.22, "difference_as_percent_of_the_gap": -0.1}}, "formation_energy_from_the_elements_in_mid_gap": {"VASP_eV": 0.77, "dft_eV": 0.81, "difference_as_percent": 5.4}, "search_by_charge": {"+1": "It found no state more than 0.05 eV lower.", "0": "It found no state more than 0.05 eV lower."}}}, "HSE06": {"method": {"name": "HSE06 supercell at one k-point, with the atoms relaxed from where r²SCAN+rVV10 left them after a search in PBEsol, and corrected for its size, with r²SCAN+rVV10's changes of energy in a larger supercell of 96 atoms", "program": "Our DFT code, after the semilocal runs in VASP 6.6.1, with our own scripts for the search, the relaxations and the size correction", "known_error": "As it's run here, against 45 measured levels of 3d metals on a site (19 in Si or Ge), this method was 0.18 eV off on average, or 16% of the gap (101% at worst), where guessing mid-gap is 24% off. Any that it didn't find in the gap (7) count as at its edge. That missed our pass mark, since it often mistook the change from one guest to another. As it's run here, 30 levels of 3d metals were 0.18 eV from measured ones on average, or 21% of their mean depth. Any that it didn't find in the gap (5) count as at its edge. The tests of the method as it's run here weren't blind: the calculation, and our rules for which values count, were refined after results on those cases had been seen, though nothing was fitted to them."}, "values": {"host_band_gap_eV": 2.23, "stable_charges": [0], "transition_levels": []}}, "DD-RSH-CAM": {"method": {"name": "DD-RSH-CAM supercell at one k-point, with the atoms relaxed from where r²SCAN+rVV10 left them after a search in PBEsol, and corrected for its size, with r²SCAN+rVV10's changes of energy in a larger supercell of 96 atoms", "program": "Our DFT code, after the semilocal runs in VASP 6.6.1, with our own scripts for the search, the relaxations and the size correction", "known_error": "As it's run here, against 42 measured levels of 3d metals on a site (19 in Si or Ge), this method was 0.23 eV off on average, or 19% of the gap (89% at worst), where guessing mid-gap is 24% off. Any that it didn't find in the gap (7) count as at its edge. That missed our pass mark, since it often mistook the change from one guest to another. It gave no value for 3 more. As it's run here, 27 levels of 3d metals were 0.44 eV from measured ones on average, or 51% of their mean depth. We count that as a miss. Any that it didn't find in the gap (7) count as at its edge. It gave no value for 3 more, which may be the harder ones. The tests of the method as it's run here weren't blind: the calculation, and our rules for which values count, were refined after results on those cases had been seen, though nothing was fitted to them."}, "values": {"host_band_gap_eV": 2.81, "stable_charges": [0], "transition_levels": []}}}, "formation_energy_from_the_elements_in_mid_gap": {"about": "The guest comes from its element at 0 K, and any atom that it replaces returns to its own, so no compound limits their chemical potentials. The Fermi level is in the middle of HSE06's gap, and each method has its own lowest charge there. The elements have r²SCAN's structures and magnetic orders in each method, but for weak moments and moves worth under 0.05 eV, and any change that r²SCAN found in a larger supercell is added in each. Unless it's noted otherwise, the r²SCAN and rev-vdW-DF2 values are VASP's, shifted by our DFT code's difference from it on single points in r²SCAN. The HSE06 value comes from the same code and supercells as its levels, with no dispersion forces. The rev-vdW-DF2 value comes from single points in VASP on r²SCAN's structures and spins, at each charge within 0.5 eV of the lowest in r²SCAN. HSE06's and rev-vdW-DF2's formation energies haven't been checked against measurements. HSE06's value rests on elemental Co, and a hybrid is poorly suited to a magnetic metal.", "r²SCAN+rVV10": {"program": "VASP, shifted towards our DFT code", "charge": 0, "energy_eV": 0.81}, "HSE06": {"program": "our DFT code", "charge": 0, "energy_eV": -0.28, "by_charge_with_fermi_level_at_valence_band_top_eV": {"0": -0.28}}, "rev-vdW-DF2": {"program": "VASP, shifted towards our DFT code", "charge": 0, "energy_eV": 1.24}, "agreement": {"on_the_sign": "they disagree", "spread_eV": 1.52, "spread_as_percent_of_the_mean_size": 196}}, "explaining_quantities": {"about": "These are for the first supercell, and the charges that came out stable, except those whose energy is only an estimate. Each functional relaxes from the last one's structure, and stops once it's predicted to gain under 8 meV more (16 in r²SCAN, after its first step), so distances may be a few hundredths of an Å off its own minimum, or still the last one's. One k-point can split bonds that should be equal, by as much as 6% for a soft centre in a narrow gap, and so a splitting of that size doesn't show a real distortion. A guest's move off its site may be false too. Orbitals are Kohn–Sham ones at the supercell's one k-point, which misses the band edges, and count from that functional's own valence-band top with no correction for the cell's charge, so they aren't transition levels. The nearest atoms needn't all be bonded.", "host_band_edges_on_r²SCAN+rVV10's_structure_with_the_mean_potentials_aligned": {"r²SCAN+rVV10": {"valence_band_top_eV": 0.0, "conduction_band_bottom_eV": 1.6}, "HSE06": {"valence_band_top_eV": -0.38, "conduction_band_bottom_eV": 1.85}}, "host_static_permittivity_in_r²SCAN_principal_values": [8.5, 8.5, 9.1], "r²SCAN+rVV10": {"moments_and_shares": "within VASP's atomic spheres", "nearest_atoms_of_the_replaced_atom_Å": {"S": [2.53, 2.53, 2.53, 2.54]}, "by_charge": {"+1": {"no_atom_moved_in_this_functional": true, "nearest_atoms_Å": {"S": [2.25, 2.26, 2.26, 2.26]}, "guest_off_its_site_Å": 0.02, "largest_move_of_a_host_atom_Å": 0.29, "the_cell's_moment_μB": 4, "moment_on_the_guest_μB": 2.64, "highest_filled_orbital": {"eV": -0.21, "percent_on_the_guest": 4}, "lowest_empty_orbital": {"eV": 0.13, "percent_on_the_guest": 76}}, "0": {"nearest_atoms_Å": {"S": [2.31, 2.31, 2.31, 2.32]}, "guest_off_its_site_Å": 0.02, "largest_move_of_a_host_atom_Å": 0.23, "the_cell's_moment_μB": 3, "moment_on_the_guest_μB": 2.46, "highest_filled_orbital": {"eV": 0.07, "percent_on_the_guest": 74}, "lowest_empty_orbital": {"eV": 2.06, "percent_on_the_guest": 77}}}}, "HSE06": {"moments_and_shares": "Hirshfeld's and Voronoi's, in our DFT code", "nearest_atoms_of_the_replaced_atom_Å": {"S": [2.53, 2.53, 2.53, 2.54]}, "by_charge": {"0": {"nearest_atoms_Å": {"S": [2.35, 2.35, 2.35, 2.36]}, "guest_off_its_site_Å": 0.02, "largest_move_of_a_host_atom_Å": 0.19, "the_cell's_moment_μB": 3, "moment_on_the_guest_μB": 2.64, "highest_filled_orbital": {"eV": -0.16, "percent_on_the_guest": 2}, "lowest_empty_orbital": {"eV": 3.08, "percent_on_the_guest": 12}}}}, "DD-RSH-CAM": {"moments_and_shares": "Hirshfeld's and Voronoi's, in our DFT code", "nearest_atoms_of_the_replaced_atom_Å": {"S": [2.53, 2.53, 2.53, 2.54]}, "by_charge": {"0": {"nearest_atoms_Å": {"S": [2.39, 2.39, 2.39, 2.4]}, "guest_off_its_site_Å": 0.02, "largest_move_of_a_host_atom_Å": 0.15, "the_cell's_moment_μB": 3, "moment_on_the_guest_μB": 2.82, "highest_filled_orbital": {"eV": -0.19, "percent_on_the_guest": 1}, "lowest_empty_orbital": {"eV": 3.78, "percent_on_the_guest": 2}}}}}, "structure": {"host": {"relaxed_in": "r²SCAN+rVV10", "relaxed_by": "our DFT code", "cell": {"a": 4.144, "c": 6.736}, "sites": [["Cd", "2b", "1/3", "2/3", 0], ["S", "2b", "1/3", "2/3", 0.3768]], "starting_structure": "a measured one from the Crystallography Open Database"}, "defect_in_r²SCAN+rVV10": {"supercell_vectors_Å": [[8.287, 0.0, -6.736], [-4.144, 7.177, -6.736], [4.144, 7.177, 6.736]], "the_16_nearest_atoms_from_the_guest_by_charge_Å": {"+1": [["S", -1.84, -1.05, -0.76], ["S", 1.84, -1.07, -0.74], ["S", 0.0, 2.13, -0.75], ["S", 0.02, 0.0, 2.26], ["Cd", -2.03, -1.18, 3.32], ["Cd", 0.01, 2.38, 3.31], ["Cd", -2.02, -1.17, -3.36], ["Cd", 0.02, 2.36, -3.34], ["Cd", 2.08, -1.18, 3.32], ["Cd", 2.06, -1.17, -3.34], ["Cd", 2.06, 3.54, 0.01], ["Cd", -4.1, 0.01, 0.02], ["Cd", -2.04, -3.56, -0.04], ["Cd", -2.07, 3.54, -0.04], ["Cd", 4.1, 0.01, -0.03], ["Cd", 2.04, -3.57, 0.02]], "0": [["S", -1.89, -1.09, -0.76], ["S", 1.89, -1.1, -0.76], ["S", 0.01, 2.18, -0.76], ["S", 0.02, 0.01, 2.32], ["Cd", -2.02, -1.17, 3.32], ["Cd", -2.02, -1.17, -3.32], ["Cd", 2.06, -1.16, 3.32], ["Cd", 0.01, 2.36, 3.32], ["Cd", 2.06, -1.17, -3.31], ["Cd", 0.02, 2.37, -3.32], ["Cd", 2.04, 3.53, 0.01], ["Cd", -4.08, 0.0, 0.01], ["Cd", -2.04, 3.54, -0.04], ["Cd", -2.04, -3.54, -0.04], ["Cd", 4.09, -0.01, -0.04], ["Cd", 2.04, -3.54, 0.01]]}}}, "notes": {"on all the methods": ["Charges from +3 to −1 were calculated, in a supercell of 48 atoms whose images lie 10.7 Å apart. There, at one mean-value k-point, away from Γ, VASP relaxed 39 defect structures with PBEsol, and then, with r²SCAN+rVV10, the best at each charge that the defect held. A relaxation stops, often at its first step in the second functional, once it is predicted to gain under 4 meV more in the first or 8 meV in the second (16 after its first step), and that gain is counted. One that runs out of steps may have up to 50 meV left. The size correction (after Kumagai and Oba) uses a static permittivity of 8.5 to 9.1 by axis. Of the structures in PBEsol, 12 began from random distortions, at charges of +1, 0 and −1. Where PBEsol left other forms near the best there, the lowest few were relaxed in r²SCAN+rVV10 too. That stage found no clearly lower state that is counted.", "Only the nearest neighbours are listed, so longer bonds may be left out.", "Every value leaves out spin–orbit coupling, which in r²SCAN+rVV10 hardly changes the host's gap.", "The host was relaxed with its symmetry kept. On a coarser k-mesh that both codes took, VASP's gap with the supercell's PAW files differs from our DFT code's in HSE06 by −0.007 eV (−0.3%), and in DD-RSH-CAM by +0.011 eV (+0.4%).", "DD-RSH-CAM's share of exact exchange comes from the electronic permittivity in r²SCAN, and wasn't made self-consistent. Fitted to the screening in the random-phase approximation on r²SCAN's bands, its inverse range is 1.25 Å⁻¹.", "The search can still miss a lower structure. In 91 settled defects of a random sample, twelve further random starting structures at each charge that they held lowered the least energy at some Fermi level by over 0.1 eV in 11, in r²SCAN's first supercell. The median of those falls was 0.4 eV (17% of the gap), and the largest 1.9 eV. Counting unstable charges too, 27 of 424 states fell by over 0.1 eV. This record's values include no such further random structures.", "To scale any error here, 0.1 eV is 4.5% of this crystal's gap in HSE06. The tests and other runs of ours that the methods' notes cite mostly used earlier builds of the programs."], "on r²SCAN+rVV10": ["Aligned by the mean electrostatic potential, HSE06's valence-band top lies 0.38 eV below r²SCAN+rVV10's, and its conduction-band bottom 0.26 eV above r²SCAN+rVV10's, whose gap is 1.60 eV with the supercell's settings. Unless it is said below, a deep level stays put while those edges move, so its depth changes by that edge's shift.", "With r²SCAN+rVV10, VASP also relaxed the states that are stable or nearly so in a larger supercell, of 96 atoms whose images lie 13.5 Å apart, and corrected them likewise. That changed their energies by −0.02 eV at +1 and −0.02 eV at 0. The results include those changes, while the structures and the relaxation that follows a capture are the first cell's. Any other charge takes the change of the nearest one that was repeated. Counting from the valence-band top, the first cell alone gave (+1/0) at 0.22 eV.", "No negative state was found to be stable in the gap (though the crossing (0/−1) lies only 0.35 eV inside the conduction band).", "At a charge of +1, with four unpaired electrons and 76% of the atoms' spin on one Co, it has 4 S at 2.26 Å, where Cd had 4 S at 2.53 Å. At a charge of 0, with three unpaired electrons and 90% of the atoms' spin on one Co, it has 4 S at 2.31 Å, where Cd had 4 S at 2.53 Å.", "Of that relaxation, 0.11 eV is the correction for the cell's size, mostly for the ions' polarisation beyond it. The motion and its forces are only those within the cell. By the forces that set off that motion, the phonons' mean energy is 36 meV, and so the Huang–Rhys factor is 7.2. That makes the band 0.23 eV wide at half its height in the cold, and 0.29 eV at 300 K. The two states' parabolas cross 2.9 eV up, which is the classical barrier to capture without light. Any error in HSE06's gap passes into these energies. Stiff modes rule the phonons' mean energy, so the Huang–Rhys factor is a lower bound. This isn't the light of a transition within Co's own d or f shells, which wasn't calculated. In our tests of an earlier version of this method in GaN, emission peaks were 0.15 to 0.9 eV too low, or 4 to 26% of its gap.", "Where Co has a partly filled d or f shell, its levels are less sure, since r²SCAN misplaces such a shell.", "These numbers aren't settled, and are only for information. With the Fermi level at the valence-band top, the formation energy came out at 0.72 eV at a charge of +2.", "With the Fermi level at the valence-band top, the formation energy is 1.23 eV at a charge of +3. By these runs that charge is never stable, and in a larger cell the defect may not keep it.", "The level (+1/0) lies inside r²SCAN's own valence band, and would leave the gap if it moved with that edge to HSE06's.", "The chemical potentials rest on energies at 0 K in r²SCAN+rVV10, by our DFT code, of the elements, the host and any competing phases, each relaxed within its symmetry and searched for lower magnetic states in small cells. Those phases were picked from lists of known and predicted crystals by earlier calculations and learned potentials' estimates, so one may have been missed. Unmeasured cells that seem to be only the host with a little of the guest weren't counted.", "The formation energy depends only on the difference between the two chemical potentials, and other pairs may give the same."], "on HSE06": ["Our DFT code then relaxed the perfect cell and five of the defect's structures in HSE06, on the same lattice but without dispersion forces. The perfect cell's atoms hardly moved. The valence-band top and the gap of 2.23 eV are HSE06's by our DFT code for the crystal's own cell, whose atoms were relaxed likewise, but on a k-mesh and with its symmetry kept. That hardly changed the gap.", "At each structure's end our DFT code searched for a lower electronic state, with the net spin free. The atoms were held in that search, so it can miss a state that is lower only once they have moved. At a charge of +3 it found a state 0.07 eV lower, with a net moment of 0.0 μB, which isn't counted, since a carrier is in a band or a wide orbital there, which gains too much by exchange with itself in so small a cell.", "With r²SCAN+rVV10, VASP also relaxed the states that are stable or nearly so in a larger supercell, of 96 atoms whose images lie 13.5 Å apart, and corrected them likewise. That changed their energies by −0.02 eV at +1 and −0.02 eV at 0. HSE06 wasn't run in that cell, and its energies at those charges are given the same changes. Any other charge takes the change of the nearest one that was repeated.", "The defect is neutral at every Fermi level, with no level found in the gap. No positive state was found to be stable in the gap (though the crossing (+1/0) lies only 0.28 eV inside the valence band). No negative state was found to be stable in the gap.", "Counting from the valence-band top, the study from r²SCAN+rVV10's energies, in the same gap, has (+1/0) at 0.22 eV.", "At a charge of 0, with three unpaired electrons and 88% of the atoms' spin on one Co, it has 4 S at 2.36 Å, where Cd had 4 S at 2.53 Å.", "In HSE06 some of the charge is in a band at a charge of +2, so that state is left out.", "The defect's own relaxation in HSE06 gained 0.07 eV at +3, 0.03 eV at +1, 0.04 eV at 0 and 0.06 eV at −1.", "Where Co has a partly filled d or f shell, its levels are less sure, since its starting structures and spins come from semilocal functionals, and a hybrid too can misplace such a shell."], "on DD-RSH-CAM": ["Our DFT code then relaxed the perfect cell and five of the defect's structures in DD-RSH-CAM, on the same lattice but without dispersion forces. The perfect cell's atoms hardly moved. The valence-band top and the gap of 2.81 eV are DD-RSH-CAM's by our DFT code for the crystal's own cell, whose atoms were relaxed likewise, but on a k-mesh and with its symmetry kept. That hardly changed the gap. DD-RSH-CAM's share of exact exchange falls from 100% at short range to 18% at long range, which is the inverse of the crystal's electronic permittivity, and is half way between at 0.4 Å.", "At each structure's end our DFT code searched for a lower electronic state, with the net spin free. The atoms were held in that search, so it can miss a state that is lower only once they have moved. At a charge of −1 it found a state 0.75 eV lower, with a net moment of 2.0 μB, which isn't counted, since a carrier is in a band or a wide orbital there, which gains too much by exchange with itself in so small a cell.", "With r²SCAN+rVV10, VASP also relaxed the states that are stable or nearly so in a larger supercell, of 96 atoms whose images lie 13.5 Å apart, and corrected them likewise. That changed their energies by −0.02 eV at +1 and −0.02 eV at 0. DD-RSH-CAM wasn't run in that cell, and its energies at those charges are given the same changes. Any other charge takes the change of the nearest one that was repeated.", "The defect is neutral at every Fermi level, with no level found in the gap. No positive state was found to be stable in the gap. No negative state was found to be stable in the gap.", "Counting from the valence-band top, the study from r²SCAN+rVV10's energies, in HSE06's gap of 2.2 eV, has (+1/0) at 0.22 eV.", "At a charge of 0, with three unpaired electrons and 94% of the atoms' spin on one Co, it has 4 S at 2.39 Å, where Cd had 4 S at 2.53 Å.", "In DD-RSH-CAM some of the charge is in a band at a charge of +3, +2 and +1, so those are left out.", "The defect's own relaxation in DD-RSH-CAM gained 0.12 eV at 0 and 0.16 eV at −1.", "Where Co has a partly filled d or f shell, its levels are less sure, since its starting structures and spins come from semilocal functionals, and a hybrid too can misplace such a shell.", "These further numbers aren't settled. A state at a charge of +1 isn't counted, since some of the charge is in a band. If it is counted, then by DD-RSH-CAM's own states, at +3, +2, +1, 0 and −1, (+1/0) lies 0.00 eV above the valence-band top. The energy of so spread a hole depends on the cell. At its one k-point, the perfect crystal's highest filled level lies 0.19 eV below the valence-band top, and the hole gains up to 0.31 eV by exchange with itself."]}, "run_times": ["HSE06 single point, with a search for lower states, in our DFT code (48 atoms): 13 s on one H100.", "HSE06 relaxation, with a search for lower states, in our DFT code (48 atoms): 13 s on one H200.", "HSE06 band edges of the host in our DFT code (4 atoms): 8 s on 16 vCPUs (AMD EPYC).", "HSE06 relaxation of the host's own cell in our DFT code (4 atoms): 7 s on 8 vCPUs (AMD EPYC).", "HSE06 relaxation, with a search for lower states, in our DFT code, 5 runs (48 atoms): 383 to 2,044 s each on 8 vCPUs (AMD EPYC, Intel Xeon).", "DD-RSH-CAM single point, with a search for lower states, in our DFT code (48 atoms): 29 s on one H100.", "DD-RSH-CAM relaxation, with a search for lower states, in our DFT code (48 atoms): 11 s on one H200.", "DD-RSH-CAM band edges of the host in our DFT code (4 atoms): 9 s on 16 vCPUs (AMD EPYC).", "DD-RSH-CAM relaxation of the host's own cell in our DFT code (4 atoms): 24 s on 8 vCPUs (Intel Xeon).", "DD-RSH-CAM relaxation, with a search for lower states, in our DFT code, 5 runs (48 atoms): 910 to 4,470 s each on 8 vCPUs (AMD EPYC, Intel Xeon).", "HSE06 single point of a reference in our DFT code, 2 runs (2 atoms): 35 to 239 s each on 8 vCPUs (AMD EPYC).", "r²SCAN+rVV10 single point, with a search for lower states, in our DFT code, 3 runs (48 atoms): 33 to 438 s each on 8 vCPUs (AMD EPYC, Intel Xeon).", "r²SCAN+rVV10 single point of a reference in our DFT code, 2 runs (2 atoms): 4 to 22 s each on 8 vCPUs (AMD EPYC)."]}